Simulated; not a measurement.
{"material": "amorphous Sb₂₂As₁₈Se₆₀", "nominal_atomic_percent": {"As": 18.0, "Sb": 22.0, "Se": 60.0}, "how_its_cells_were_made": "A learned potential (a NEP) cooled 6 melts of about 100 atoms (starting temperature 1200 K) at 0.7 K/ps, under 0.3 GPa, and another, PET-MAD, annealed them. VASP, in r²SCAN+rVV10 without spin, then relaxed each glass's atoms and volume at 0 K. The melts were cooled under a load, which was chosen to bring six trial glasses near their measured densities. So fast a quench leaves more disorder than a real glass has, and the composition may really crystallise or unmix.", "cell": "Number 2 of 6. One cell's values scatter about the glass's.", "atoms_in_the_cell": {"As": 18, "Sb": 22, "Se": 60}, "structure": {"method": "A learned potential's quench, last relaxed in r²SCAN+rVV10 by our DFT code.", "cubic_cell_side_angstrom": 14.455, "positions_angstrom": {"As": [[6.26, 2.57, 1.61], [1.41, 10.29, 0.11], [11.05, 7.23, 6.78], [2.12, 7.21, 5.2], [6.3, 11.48, 11.4], [2.99, 7.88, 8.74], [13.79, 11.5, 0.89], [8.35, 10.34, 3.52], [8.31, 8.29, 10.21], [8.82, 13.91, 12.3], [8.24, 2.47, 4.37], [4.85, 9.49, 4.43], [10.79, 2.14, 12.07], [4.24, 3.83, 9.51], [3.87, 4.79, 14.38], [1.88, 2.67, 7.5], [8.13, 12.85, 0.75], [11.07, 10.71, 6.67]], "Sb": [[2.23, 10.74, 10.79], [8.42, 13.4, 6.09], [4.96, 3.41, 5.29], [11.99, 0.47, 5.49], [0.59, 10.71, 4.35], [14.14, 1.99, 13.3], [13.65, 5.6, 13.38], [14.07, 9.34, 8.28], [5.03, 11.7, 7.49], [5.25, 0.63, 10.58], [4.56, 12.42, 0.25], [11.38, 3.85, 7.99], [7.98, 6.65, 2.63], [13.27, 5.15, 4.46], [7.81, 5.0, 8.96], [11.53, 14.11, 1.93], [3.87, 7.71, 12.58], [1.28, 0.09, 10.73], [2.36, 2.07, 1.89], [1.83, 13.66, 6.14], [9.22, 5.06, 14.12], [11.71, 8.23, 0.55]], "Se": [[4.43, 1.46, 0.42], [1.93, 1.67, 5.3], [2.29, 9.83, 7.47], [2.07, 6.13, 7.37], [12.24, 0.27, 12.82], [9.08, 0.43, 1.71], [9.97, 4.93, 2.15], [6.21, 9.52, 9.98], [13.11, 10.12, 2.76], [3.04, 10.85, 1.8], [11.07, 12.88, 4.21], [0.3, 1.26, 8.64], [4.5, 7.1, 4.65], [4.13, 12.81, 5.3], [1.51, 5.24, 4.03], [6.21, 1.17, 4.68], [11.31, 9.59, 8.73], [3.92, 7.13, 0.63], [1.25, 8.36, 12.28], [4.18, 1.86, 7.98], [9.64, 8.32, 3.83], [3.11, 1.64, 11.72], [13.53, 3.44, 6.5], [8.24, 7.44, 7.97], [7.55, 6.23, 11.26], [3.24, 5.26, 12.07], [11.5, 6.94, 12.73], [1.06, 7.26, 10.14], [14.0, 7.09, 1.04], [12.28, 3.45, 10.77], [6.16, 3.13, 10.76], [9.44, 0.88, 10.43], [12.48, 10.42, 13.69], [10.44, 12.79, 7.68], [6.47, 9.96, 6.16], [13.26, 7.5, 5.53], [12.56, 3.57, 0.21], [0.67, 0.44, 0.69], [7.37, 4.36, 5.59], [6.39, 9.27, 2.54], [12.2, 1.79, 3.29], [9.45, 1.4, 6.32], [5.89, 10.44, 13.56], [1.81, 12.1, 13.01], [14.22, 11.08, 10.19], [1.6, 4.15, 0.53], [3.05, 13.04, 9.6], [6.52, 14.43, 12.88], [6.9, 13.43, 8.18], [8.68, 11.71, 11.31], [10.48, 5.11, 5.68], [13.52, 11.32, 6.51], [0.62, 13.25, 3.86], [6.91, 3.72, 14.07], [6.26, 12.84, 2.24], [5.38, 5.49, 8.18], [8.21, 7.44, 0.16], [4.83, 4.19, 2.71], [11.79, 6.22, 8.86], [9.5, 10.97, 1.48]]}}, "density": {"method": "The volume that VASP's r²SCAN+rVV10 gave after the learned potential's quench.", "known_error": "It was about 4% under the measured density in 32 chalcogenide glasses and films.", "g_per_cm3": 4.82}, "thermal_conductivity": {"method": "Calculated by the harmonic theory of Allen and Feldman, in r²SCAN+rVV10 without spin, by our plane-wave PAW DFT code. That relaxed the cell's atoms again at its volume, to 0.003 eV/Å, and found its force constants by perturbation theory, at 300 eV and Γ. They were interpolated to 4×4×4 wavevectors, with the long-ranged forces of the Born charges. A mode's diffusivity sums its couplings to the others by the heat flux, and we gave that sum's delta function a Gaussian's standard deviation of 0.35 meV, which is four spacings of the lower half of the modes. The modes have Bose–Einstein statistics, and the structure is frozen at every temperature. Anharmonicity, the long free paths of sound waves, any electrons' heat and a film's interfaces are left out.", "known_error": "It usually reads low, and it failed its check on changes. For about 35 chalcogenide glasses and films at room temperature, it gave a median of about 0.75 of the measured value, and 0.6 to 1.15 for eight in ten. Most bulk selenides read about 0.7, as did Ge₂Sb₂Te₅, the best-measured film, while one laboratory's films and two Te-rich glasses mostly read high. It followed the changes among bulk Ge–Ga–Se glasses, but among like tellurides it did worse than assuming none. Other temperatures are unchecked, and many such glasses soften or crystallise below 600 K.", "at_300_k_w_per_m_k": 0.152, "along_x_y_and_z_at_300_k_w_per_m_k": [0.157, 0.149, 0.151], "by_temperature_w_per_m_k": {"100 K": 0.136, "150 K": 0.145, "200 K": 0.149, "250 K": 0.151, "300 K": 0.152, "400 K": 0.153, "500 K": 0.154, "600 K": 0.154}}, "dielectric_response": {"method": "Perturbation theory in r²SCAN+rVV10 by our DFT code, on one shifted k-point, with the ions' part from the harmonic modes at Γ. One soft mode can dominate that part in a cell.", "known_error": "These weren't checked against measurements, and defect levels in a quenched cell's gap can inflate them. In 99 chalcogenide cells the electronic constant was a median 6% above that of a method in VASP, and the static one 9%. In this cell, the program warned that the k-points may be too few for this response.", "electronic_dielectric_constant": 9.58, "static_dielectric_constant": 22.4, "mean_born_charges_e": {"As": 1.99, "Sb": 3.05, "Se": -1.71}}, "run_times": ["r²SCAN+rVV10 relaxation, perturbation theory with a field and Allen–Feldman sums in our DFT code (100 atoms): 1,338 s on 16 vCPUs (AMD EPYC)."]}